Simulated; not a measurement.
{"formula": "ErBi2O4Br", "space_group": "P4/mmm", "property": "Seebeck coefficient against doping and temperature", "of": {"carriers": "electrons"}, "method": {"name": "Boltzmann equation at a constant relaxation time, on r²SCAN's bands with spin–orbit coupling", "program": "VASP 6.6.1 and BoltzTraP2 26.3.1", "known_error": "In our only tests with gaps over 1 eV in r²SCAN, on three oxides and TiCoSb, whose gaps reach 2.2 eV, it fell short of all 14 measured coefficients, typically by a third."}, "notes": ["The bands are VASP's, with its own PAW files, since our DFT code can't give spin–orbit coupling with the PAW files that we made to hold 4f in the core. So their gap without the coupling can differ from the ground state's.", "BoltzTraP2 interpolated the bands from 194 k-points that symmetry leaves distinct, and misses further points near the edges by about 1 meV.", "Each mass is that of one parabolic band with as many electrons and the same conductivity or Seebeck coefficient.", "The values without an axis are for grains of all orientations side by side.", "While one sign of carrier conducts, the coefficient depends on how the relaxation time changes with energy, and not on its length. The second set of values has scattering in proportion to the density of states, which in doped crystals missed measurements by more, nearly always falling short, and sometimes had the wrong sign.", "The highest power factor is sought among the dopings of 10¹⁷ to 10²¹ per cm³ that give the coefficient the carriers' own sign, and leave the Fermi level within 0.5 eV of the gap.", "Doping only moves the Fermi level in the static crystal's bands, which is crude at 10²¹ per cm³. Phonon drag and polarons are left out, and whether the crystal can be so doped or so heated isn't calculated.", "The remaining notes are on the crystal's structure and ground state.", "Er is calculated as trivalent, with its 4f electrons held in the core, so their moment and levels are left out. Its PAW file is pslibrary's, regenerated with an added f projector that was set by agreement with VASP.", "The gap in r²SCAN is typically 20 to 30% too narrow, by our tests.", "With spin–orbit coupling a gap in r²SCAN is usually too narrow, so it needn't be nearer the real one than the gap without.", "The ground state's values with spin–orbit coupling are our DFT code's without it, plus the changes that VASP finds in r²SCAN, since our DFT code can't add it with our PAW files that hold 4f electrons in the core."], "caution": "Some of these results are doubtful; see the notes after them.", "structure": {"cell": {"a": 3.858, "c": 9.241}, "sites": [["Er", "1a", 0, 0, 0], ["Bi", "2h", 0.5, 0.5, 0.2666], ["O", "4i", 0, 0.5, 0.1464], ["Br", "1b", 0, 0, 0.5]], "relaxed_in": "r²SCAN", "starting_structure": "a measured one from the Crystallography Open Database"}, "values": {"net_doping_per_cm3": [1e+18, 1e+19, 1e+20, 1e+21], "seebeck_coefficient_microvolt_per_K": {"300 K": [-340, -157, -44, null], "600 K": [-431, -239, -86, null], "900 K": [-486, -291, -121, null]}, "seebeck_coefficient_with_scattering_by_density_of_states_microvolt_per_K": {"300 K": [-289, -116, -21, null], "600 K": [-378, -188, -46, null], "900 K": [-429, -235, -71, null]}, "seebeck_coefficient_by_axis_microvolt_per_K": {"a": {"300 K": [-340, -158, -45, null], "600 K": [-432, -240, -88, null], "900 K": [-488, -294, -125, null]}, "c": {"300 K": [-339, -156, -41, null], "600 K": [-427, -235, -77, null], "900 K": [-476, -281, -104, null]}}, "conductivity_over_relaxation_time_1e18_per_ohm_m_s": {"300 K": [0.095, 0.93, 8.1, null], "600 K": [0.09, 0.89, 7.9, null], "900 K": [0.085, 0.84, 7.6, null]}, "conductivity_over_relaxation_time_by_axis_1e18_per_ohm_m_s": {"a": {"300 K": [0.11, 1.1, 9.9, null], "600 K": [0.11, 1.1, 9.7, null], "900 K": [0.1, 1.0, 9.4, null]}, "c": {"300 K": [0.056, 0.55, 4.6, null], "600 K": [0.053, 0.52, 4.4, null], "900 K": [0.048, 0.47, 4.0, null]}}, "undoped_seebeck_coefficient_microvolt_per_K": {"900 K": -538}, "undoped_seebeck_coefficient_with_scattering_by_density_of_states_microvolt_per_K": {"900 K": -921}, "undoped_seebeck_coefficient_by_axis_microvolt_per_K": {"a": {"900 K": -649}, "c": {"900 K": -181}}, "undoped_conductivity_over_relaxation_time_1e18_per_ohm_m_s": {"900 K": 0.00025}, "undoped_conductivity_over_relaxation_time_by_axis_1e18_per_ohm_m_s": {"a": {"900 K": 0.00029}, "c": {"900 K": 0.00018}}, "undoped_carriers_of_each_sign_per_cm3": {"900 K": 2400000000000000.0}, "fermi_level_above_the_conduction_band_bottom_eV": {"300 K": [-0.03, 0.04, 0.24, null], "600 K": [-0.13, 0.0, 0.22, null], "900 K": [-0.24, -0.06, 0.2, null]}, "conductivity_mass_in_electron_masses": {"300 K": [0.3, 0.3, 0.35, null], "600 K": [0.31, 0.32, 0.36, null], "900 K": [0.33, 0.34, 0.37, null]}, "seebeck_mass_in_electron_masses": {"300 K": [0.3, 0.3, 0.32, null], "600 K": [0.31, 0.31, 0.32, null], "900 K": [0.31, 0.32, 0.33, null]}, "highest_power_factor_over_relaxation_time_1e10_W_per_m_K2_s": {"300 K": 2.3, "600 K": 6.4, "900 K": 11}, "doping_at_that_power_factor_per_cm3": {"300 K": 1e+19, "600 K": 4e+19, "900 K": 7e+19}, "seebeck_coefficient_at_that_power_factor_microvolt_per_K": {"300 K": -136, "600 K": -135, "900 K": -140}, "gap_of_these_bands_eV": 1.66}, "ground_state": {"method": "r²SCAN", "program": "our DFT code", "energy_above_hull_meV_per_atom": 0, "magnetic_order_without_4f_moments": "none"}, "notes_on_the_results": {"notes": ["The bands have a gap of 1.66 eV, against a gap of 1.84 eV without spin–orbit coupling. The 4f electrons of Er are held in the core. That leaves out their moments, which would scatter the carriers, and their levels, which may lie in the gap and trap them.", "Within 0.3 eV of their bottom, the conduction bands have minima at Γ (one valley).", "The undoped values hang on the gap, and the coefficient above all on the assumption that electrons and holes have the same relaxation time. At 900 K they hold only for a perfect crystal, since a real one's defects can outnumber so few carriers. At 900 K the coefficient can be tens of μV/K off, since the sums count no state over 18 kT from the Fermi level. At 300 and 600 K the gap is too wide for the sums to give them.", "A null Seebeck coefficient at one doping is where the Fermi level would lie over 0.5 eV beyond the gap, which wasn't calculated.", "The remaining notes are on the crystal's structure and ground state.", "The ground state's band edges weren't searched for again with spin–orbit coupling, so its gap with that may be too wide."]}, "run_times": {"this_property": ["VASP, r²SCAN single point, 2 runs (8 atoms): 44 s (32 k-points, light settings) and 92 s (144 k-points) on 4 vCPUs (AMD EPYC).", "VASP, r²SCAN single point with band energies (8 atoms, 72 k-points, bands at 77 k-points): 4.5 min on 4 vCPUs (AMD EPYC).", "VASP, r²SCAN+SOC single point with band energies, 3 runs (8 atoms, 72 k-points): from 7.1 min (bands at 40 k-points) to 17 min (bands at 150 k-points) on 16 vCPUs (AMD EPYC), summing to 32 min.", "BoltzTraP2, band interpolation and Boltzmann transport (8 atoms, 7 bands, 194 irreducible k-points): 5 s on 4 vCPUs (AMD EPYC).", "BoltzTraP2, band interpolation and search for valleys (8 atoms, 7 bands, 194 irreducible k-points): 3 s on 4 vCPUs (AMD EPYC).", "Together these used 9.0 vCPU-hours."]}}